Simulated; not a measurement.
{"property": "capture of carriers at a defect's level", "host": "α-quartz SiO₂", "formula": "SiO2", "space_group": "P3_221", "defect": "C on a site of O next to Ga on a site of Si", "symbol": "C_O–Ga_Si", "level": "(-1/-2)", "series": ["Capture at the levels of C_O–Ga_Si in α-quartz SiO₂", "Capture at the (-1/-2) level of C_O in α-quartz SiO₂, alone and with a neighbouring defect", "Capture at the (-1/-2) level of Ga_Si in α-quartz SiO₂, alone and with a neighbouring defect"], "method": "Every value is calculated by DFT, and not measured, in our plane-wave PAW DFT code. Each is under its method's name: the screened hybrid HSE06; DD-r²SCAN, which is r²SCAN with a share of 1/ε∞ = 0.417 of unscreened exact exchange; the middle-range hybrid HISS; or plain r²SCAN, whose gap is too narrow. The cell has 144 sites, on r²SCAN's lattice, with one mean-value k-point and smooth cutoffs centred on 510 eV (HSE06 and HISS) and 540 eV (DD-r²SCAN and r²SCAN). Each charge's start came from a search of many sites, shapes and spins in r²SCAN and HSE06, on an earlier build. HSE06 relaxed those starts. To find two states that a downhill path joins, one charge's structure is then given the other charge and relaxed. Each method relaxed both states at those spins, and followed each along the line through the minima, with closed shells kept unpolarised. Lower electronic states were searched for at both minima's structures, and not at the other points. The points take a looser SCF tolerance than the default, which moved a test's energy by under 0.2 meV. Where the carrier leaves its orbital on the defect, the difference of the two curves is extended as a straight line. Levels have Kumagai and Oba's correction (Phys. Rev. B 89, 195205), and count from that method's own band edges. The ions beyond the cell are added, as a second vibration that a point charge displaces, to the relaxation energies, Huang–Rhys factors, light, barriers and cross-sections. Cross-sections follow Alkauskas, Yan and Van de Walle (Phys. Rev. B 90, 075202), on each method's anharmonic curves. All take HSE06's electron–phonon coupling with the bands within 26 meV of the edge, uncorrected for the cell's charge, and a point charge's Sommerfeld factor at HSE06's harmonic mean mass. That analysis is by our own code. There is no spin–orbit coupling, dispersion term, vibrational entropy or narrowing of the gap by vibrations.", "lab_check": {"result": "This kind missed most of the marks that were set before it was compared with measurements. Only its levels passed. The figures are HSE06's, mostly for Si, Ge and GaN, and no gate oxide or silicon nitride was checked.", "levels": "Passed in HSE06 and DD-r²SCAN, and missed in the other two. 55 of 57 were found, and missed by 0.13 eV on average (10% of the gap), and by up to 0.67. DD-r²SCAN's missed by 0.13, HISS's by 0.18 and r²SCAN's by 0.28. Differences within a host missed by 0.14 eV, which is 90% of their mean size, though those over 0.2 eV had the right sign in 93% of pairs. The only three in oxides (Ga₂O₃ and ZnO) were all about 0.4 eV too shallow (34 to 71% of their depth). HSE06's gaps of GaN and AlN are 8% too narrow, and the other hybrids' 5 to 16% too wide. Oxides' gaps may be further off.", "relaxation_energies": "Missed. 20 were too large by 0.17 eV on average (53% of the measured mean), as an offset and not a factor, and the other hybrids' were larger still. In GaN about 0.07 eV of that comes from how the measured ones are defined. Changes within a host were good to 28%, and those over 0.1 eV had the right sign in 96% of pairs. Ten phonon energies were 37% too low, largely as they leave out the ions beyond the cell.", "light": "Missed. All 16 energies were too low, by 0.45 eV on average (17%; DD-r²SCAN's missed by 12% and HISS's by 11%) and by up to 1.3 in ZnO, though changes over 0.2 eV within a host all had the right sign. Ten widths in GaN were within 11% on average, but their order was unreliable.", "cross_sections": "Missed badly. 30 of 44 got a value. The 16 that release under three times their relaxation energy were off by a median factor of 10, and by up to 10⁵. The other 14 were off by a median factor of about 6,000, and by up to 10¹⁰ or more, nearly all too low, as were all 7 at attractive centres.", "barriers": "Missed. The cross-sections' own had a value for only 11, which missed by 0.02 eV on average, or as much as their size. Of the 16 classical barriers on the curves, 8 were under 0.1 eV, and the rest were 0.12 to 2.3 eV. So a high barrier or a small cross-section here doesn't show that the real capture is slow."}, "known_error": "A random sample, of 69 levels of 25 defects, was repeated in HSE06 in a cell about twice as large, at one k-point. In gaps over 2 eV the levels moved by 0.3% of the gap on average, the relaxation energies by 1.5% of their mean and the barriers by 5% of theirs. In narrower gaps those were 1.3%, 7% and 27%, the last mostly in a few cases. Cross-sections typically moved under twofold, but at worst by over 10⁵ (in Ge). By the later, fuller set of those repeats, about one in nine distances between the minima, and one in seven Huang–Rhys factors, moved by 10% or more. Searching 26 crossings in all coordinates changed their barriers by about 20% of their mean, and lowered 5 by over 0.1 eV. In a small cell, VASP's HSE06 repeated 172 sums of the two relaxation energies to 0.3% of their mean in the wider gaps, and to 0.5% in the narrower. In one more it ended in another electronic state, and was 55% higher. A barrier that rests on an extended curve is rough. Searching 61 defects again, with three times the random moves, found a lower state at 7 of their 183 stable charges (4%).", "definitions": "Q is the mass-weighted distance along the straight line from the higher charge's minimum (x = 0) to the lower's (x = 1). A charge's relaxation energy is its energy at the other's structure above its own minimum. Its phonon energy is from the cell's curvature along Q about that minimum, and its Huang–Rhys factor counts the phonons in its relaxation. A barrier on the curves is the least classical energy at which the two states meet, with the carrier at its band's edge. Tunnelling or a crossing off the line can make a real activation energy far lower, and a repulsive centre's field adds to it. Marcus's is (released − λ)²/4λ, for the mean relaxation energy λ, where the two are within twofold. A capture is inverted if it releases more than the final charge's relaxation energy. Light's energies are vertical ones, between the level and that band's edge. They're given where they lie in the gap and both charges keep the carrier on the defect, and don't show that it glows. A width is at half height, for a Gaussian. It takes one vibration along the line for all those in the cell, and so is narrower than they would give wherever soft and stiff ones both take part. A cross-section is for direct capture by many phonons alone, into one final structure, and is the coefficient over √(3kT/m), with the density-of-states mass. It leaves out capture through excited or hydrogen-like states, other vibrations, Auger capture and light, so a real one can be far larger. The carrier is taken to be in its band, though many oxides trap holes by themselves. A host's atom between the sites, with an empty site beside it, has sometimes just swung aside by about 1 Å, with its bonds whole. A small v is a vacancy.", "notes_with_values_in_HSE06_unless_they_name_another_method": ["Some of these results are doubtful; see the notes after them."], "band_gap_eV": {"HSE06": 7.82, "DD-r²SCAN": 10.58, "HISS": 8.97, "r²SCAN": 6.61}, "level_above_valence_band_eV": {"HSE06": 5.94, "DD-r²SCAN": 8.09, "HISS": 6.93, "r²SCAN": 5.09}, "distance_between_the_minima_u½Å": {"HSE06": 8.1, "DD-r²SCAN": 8.52, "HISS": 8.5, "r²SCAN": 7.8}, "longest_move_of_an_atom_Å": {"HSE06": 0.71, "DD-r²SCAN": 0.73, "HISS": 0.72, "r²SCAN": 0.68}, "part_of_each_relaxation_energy_from_ions_beyond_the_cell_eV": 0.33, "states": [{"charge": -1, "net_spin_μB": 2, "structure_in_HSE06": "One Ga lies on a 4-fold site of Si, with 3 O at 1.81 to 1.82 Å and 1 C at 1.89 Å. One C lies on a 2-fold site of O, with 1 Si at 1.77 Å and 1 Ga at 1.89 Å. Those two atoms are 1.89 Å apart.", "relaxation_energy_eV": {"HSE06": 3.15, "DD-r²SCAN": 3.6, "HISS": 3.52, "r²SCAN": 2.96}, "phonon_energy_meV": {"HSE06": 23, "DD-r²SCAN": 23, "HISS": 23, "r²SCAN": 24}, "Huang_Rhys_factor": {"HSE06": 120.0, "DD-r²SCAN": 150.0, "HISS": 140.0, "r²SCAN": 110.0}}, {"charge": -2, "net_spin_μB": 1, "structure_in_HSE06": "One Ga lies 0.34 Å from a 4-fold site of Si, with 3 O at 1.83 to 1.86 Å and 1 C at 1.94 Å. One C lies 0.92 Å from a 2-fold site of O, with 2 Si at 1.81 to 2.08 Å and 1 Ga at 1.94 Å. Those two atoms are 1.94 Å apart.", "relaxation_energy_eV": {"HSE06": 1.7, "DD-r²SCAN": 1.56, "HISS": 1.66, "r²SCAN": 1.6}, "phonon_energy_meV": {"HSE06": 31, "DD-r²SCAN": 29, "HISS": 31, "r²SCAN": 30}, "Huang_Rhys_factor": {"HSE06": 47.0, "DD-r²SCAN": 45.0, "HISS": 46.0, "r²SCAN": 45.0}}], "electron_capture": {"reaction": "C_O–Ga_Si(-1) + e⁻ → C_O–Ga_Si(-2)", "centre": "repulsive", "energy_released_eV": {"HSE06": 1.88, "DD-r²SCAN": 2.49, "HISS": 2.05, "r²SCAN": 1.52}, "barrier_on_the_curves_eV": {"HSE06": 0.01, "HISS": 0.06, "r²SCAN": 0.0}, "Marcus's_barrier_eV": {"HSE06": 0.03, "r²SCAN": 0.06}, "emitted_light_eV": {"HSE06": 0.18, "DD-r²SCAN": 0.93, "HISS": 0.38}, "its_width_at_0_K_eV": {"DD-r²SCAN": 0.52}, "absorbed_light_that_frees_the_carrier_eV": {"HSE06": 5.02, "DD-r²SCAN": 6.09, "HISS": 5.57, "r²SCAN": 4.48}, "doubts_on_the_cross_section": "The coupling was taken at a minimum beyond the stretch over which the curves follow one orbital, so it may be another orbital's. A point charge overstates the repulsion of so heavy or weakly screened a carrier.", "direct_multiphonon_cross_section_at_300_K_cm²": {"HSE06": 1.1e-18, "DD-r²SCAN": 6.4e-21, "HISS": 4.9e-19, "r²SCAN": 1.5e-18}, "its_range_among_the_hybrids_in_decades": 2.2, "in_HSE06": {"coupling_eV_per_u½Å": 0.02, "coupling_taken_at": "C_O–Ga_Si(-2)", "Sommerfeld_factor_at_300_K": 3.5e-05, "coefficient_at_300_K_cm³_per_s": 1.9e-11, "cross_section_cm²": {"150 K": 5e-20, "450 K": 4.7e-18}, "its_activation_energy_near_300_K_eV": 0.1}}, "hole_capture": {"reaction": "C_O–Ga_Si(-2) + h⁺ → C_O–Ga_Si(-1)", "centre": "attractive", "energy_released_eV": {"HSE06": 5.94, "DD-r²SCAN": 8.09, "HISS": 6.93, "r²SCAN": 5.09}, "barrier_rests_on_an_extended_curve_in": "HSE06, DD-r²SCAN, HISS and r²SCAN", "barrier_on_the_curves_eV": {"HSE06": "2.0 to over 2.5, by where the extension begins", "DD-r²SCAN": "over 2.5", "HISS": "over 2.5", "r²SCAN": "1.0 to 1.9, by where the extension begins"}, "Marcus's_barrier_eV": {"HSE06": 1.28, "r²SCAN": 0.86}, "emitted_light_eV": {"HSE06": 2.8, "DD-r²SCAN": 4.49, "HISS": 3.4, "r²SCAN": 2.13}, "its_width_at_0_K_eV": {"DD-r²SCAN": 0.61}, "absorbed_light_that_frees_the_carrier_eV": {"HSE06": 7.65, "DD-r²SCAN": 9.65, "HISS": 8.59}, "doubts_on_the_cross_section": "An attractive centre often captures much faster through its hydrogen-like states.", "direct_multiphonon_cross_section_at_300_K_cm²": {"DD-r²SCAN": "under 1e-24", "HISS": "under 1e-24"}, "in_HSE06": {"coupling_eV_per_u½Å": 0.011, "coupling_taken_at": "C_O–Ga_Si(-1)", "Sommerfeld_factor_at_300_K": 130.0}}, "agreement_between_methods": {"the_level_lies": {"in the gap's upper half": "HSE06, DD-r²SCAN, HISS and r²SCAN"}, "the_lower_barrier_on_the_curves_is": {"the electron's": "DD-r²SCAN and HISS"}, "the_electron's_capture_is": {"inverted": "HSE06, DD-r²SCAN and HISS", "not inverted": "r²SCAN"}, "the_hole's_capture_is": {"inverted": "HSE06, DD-r²SCAN, HISS and r²SCAN"}, "range_of_λ_among_the_hybrids_as_percent_of_its_mean": 7}, "atoms_in_HSE06": {"orbital_that_takes_the_carrier": "By Löwdin's projections at x = 0.5 and one k-point, which can make like atoms differ, it has 71% on C1 (mostly p), and 0% on the half of the atoms that is furthest from the defect.", "bonds_and_near_distances_that_change_most_Å_from_-1_to_-2": ["Si2–C1 3.385 → 2.080", "Si2–O6 1.619 → 1.876", "Si2–O4 1.619 → 1.669", "Ga1–C1 1.892 → 1.938", "Si2–O5 1.608 → 1.648", "O6–Si3 1.610 → 1.572"], "columns": "atom | place at x = 0, in Å from the defect's middle | move to x = 1, in Å | moments at x = 0 and 1, in μB | Bader charges likewise", "nearest_atoms": ["Ga1 | 0.34 -0.81 0.35 | -0.06 0.28 0.05 | 0.12 0.06 | 1.90 1.83", "C1 | -0.34 0.81 -0.35 | 0.06 0.50 0.49 | 1.44 0.67 | -1.27 -1.85", "Si1 | -1.40 1.36 -1.66 | 0.17 0.09 0.27 | 0.20 0.11 | 3.25 3.20", "O1 | 2.07 -0.62 0.86 | -0.03 0.04 0.06 | 0.00 0.00 | -1.55 -1.56", "O2 | 0.24 -2.04 -0.98 | 0.05 0.27 0.01 | 0.02 0.00 | -1.55 -1.56", "O3 | -0.67 -1.47 1.72 | -0.05 0.07 -0.03 | 0.01 0.01 | -1.55 -1.55", "O4 | -0.76 3.64 0.82 | -0.11 0.21 -0.01 | 0.02 0.00 | -1.68 -1.68", "Si2 | 0.21 3.16 2.02 | -0.11 -0.41 -0.43 | 0.02 0.03 | 3.35 3.28", "O5 | 1.68 2.91 1.42 | 0.04 -0.16 -0.12 | 0.01 0.01 | -1.68 -1.68", "O6 | 0.28 4.32 3.14 | 0.10 -0.28 -0.22 | 0.00 0.00 | -1.68 -1.65", "Si3 | 1.24 5.41 3.84 | -0.06 -0.25 -0.16 | 0.00 0.00 | 3.35 3.33"]}, "curves_in_HSE06": {"columns": "x | Q in u½Å | the cell's energy in eV above its own minimum, of C_O–Ga_Si(-1) | of C_O–Ga_Si(-2). Brackets mark a point that the curve leaves out, as one charge's electrons are changing their state there or before it, and a dash one that wasn't obtained.", "points": ["-0.71 | -5.75 | 2.611 | –", "-0.53 | -4.31 | 1.414 | –", "-0.36 | -2.91 | 0.618 | (2.660)", "-0.19 | -1.53 | 0.162 | 1.928", "0.00 | 0.00 | 0.000 | 1.369", "0.17 | 1.35 | 0.112 | 1.046", "0.33 | 2.70 | 0.422 | 0.810", "0.50 | 4.05 | 0.889 | 0.594", "0.67 | 5.40 | 1.474 | 0.360", "0.83 | 6.75 | 2.138 | 0.126", "1.00 | 8.10 | (2.813) | 0.000", "1.19 | 9.67 | (3.658) | 0.365", "1.24 | 10.04 | – | 0.619", "1.33 | 10.77 | – | 1.460", "1.41 | 11.39 | – | 2.683"]}, "host_crystal": {"primitive_cell_Å": ["4.9192 0.0000 0.0000", "-2.4596 4.2602 0.0000", "0.0000 0.0000 5.4160"], "supercell_matrix": [[-2, 1, 0], [-2, -3, 0], [2, 1, 2]], "nearest_image_Å": 13, "means_over_directions_in_r²SCAN": {"optical_permittivity": 2.4, "static_permittivity": 4.5, "mean_longitudinal_optical_phonon_meV": 124}, "masses_of_one_band_and_valley_in_HSE06": {"electron": {"density_of_states": 0.49, "harmonic_mean": 0.49}, "hole": {"density_of_states": 4.2, "harmonic_mean": 3.0}}}, "notes_on_the_results": {"notes_with_values_in_HSE06_unless_they_name_another_method": ["In the search for starts this pair at -2 lay above its separated parts at every Fermi level, so there it isn't bound, and would last only while they can't move.", "In HSE06 and r²SCAN the range of the hole's barrier includes an extension from a point at which two orbitals seem to mix, which tends to be too high.", "In HSE06, HISS and r²SCAN the carrier changes its orbital on the defect between the minima. The curves keep to one orbital, so barriers beyond that change are less sure.", "In HSE06, DD-r²SCAN, HISS and r²SCAN an atom moves by over 0.6 Å, so one straight vibration describes the change only roughly.", "A level that involves a strongly relaxed state can depend on the cell. "]}, "run_times": ["HSE06 relaxation and search for lower electronic states in our DFT code, 3 runs (144 atoms): 19 to 40 s each on one H100.", "HSE06 in our DFT code: both charges' relaxations, the points of both curves, and the searches for lower electronic states (144 atoms): 183 s on one H100.", "HSE06 relaxation of the perfect supercell, and band edges in the primitive cell, in our DFT code (144 atoms): 15 s on one H200.", "HSE06 electron–phonon couplings with the band edges in our DFT code (144 atoms): 132 s on one H100.", "DD-r²SCAN in our DFT code: both charges' relaxations, the points of both curves, and the searches for lower electronic states (144 atoms): 296 s on one H100.", "DD-r²SCAN relaxation of the perfect supercell, and band edges in the primitive cell, in our DFT code (144 atoms): 14 s on one H200.", "HISS in our DFT code: both charges' relaxations, the points of both curves, and the searches for lower electronic states (144 atoms): 340 s on one H100.", "HISS relaxation of the perfect supercell, and band edges in the primitive cell, in our DFT code (144 atoms): 24 s on one H200.", "r²SCAN in our DFT code: both charges' relaxations, the points of both curves, and the searches for lower electronic states (144 atoms): 862 s on 32 vCPUs (AMD EPYC 9755).", "r²SCAN relaxation of the perfect supercell, and band edges in the primitive cell, in our DFT code (144 atoms): 10 s on 32 vCPUs (AMD EPYC)."]}